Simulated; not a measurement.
{"material": "amorphous Sr₀.₉Mg₀.₁O₁ on GaN", "family": "amorphous insulators on GaN and silicon carbide", "design": {"channel": "GaN", "host": "Sr", "guest": "Mg", "share": 0.1, "nitrogen": 0}, "what": "one periodic stack of amorphous Sr₀.₉Mg₀.₁O₁ and GaN(0001), with two interfaces", "formula": "Ga120Mg5Sr49H18N120O63", "method": "Quenched from the melt with the learned potential PET-MAD, and partly relaxed in r²SCAN with the channel's inner planes held. The barriers use this stack's line-up, HSE06 edges for the channel, and dielectric-dependent PBE0 edges for the vibrating glass. The channel is two mirrored halves, whose backs are capped with hydrogen and face each other across a gap.", "check_against_measurements": {"summary": "Barriers for holes were compared with 18 photoemission values from three groups, mostly of simple oxides on GaN. A change of insulator within one group's values was 0.63 eV off, against 1.03 eV for predicting no change, but among the metal oxides alone it was hardly better than predicting no change. Barriers for electrons failed the same check (1.6 eV off, no better than no change), and oxynitrides, the interface's own dipole and the other properties are unchecked.", "properties": {"barrier for holes": {"bar": "missed, with an error in a change of 0.63 eV, where 0.5 was allowed and predicting no change gives 1.03", "least_change_taken_as_resolved": "0.65 eV"}}, "failed": {"barrier for electrons": "an error in a change of 1.63 eV, against a bar of 0.50 and 1.60 for predicting no change"}}, "known_limit": "Against 12 measured cases on GaN and SiC, ten of this method's conduction edges were within about 0.8 eV, as often high as low. MgO's was about 3 eV too low, and that of an oxide of Al and Ti 1.5 eV too high. So a change in the barrier for electrons between insulators was no better than predicting none.", "caveats": ["By our own rule, a cell is partly crystallised if its cations' strongest Bragg peak is over half a perfect crystal's. Glassy ones have 0.15 to 0.4 of it, and some lie between.", "The hybrid's gaps of these glasses can miss those of real films by about 2 eV either way. Silica's is 9.9 eV against a measured 8.9 (Afanas'ev and Stesmans, 2000), and MgO's barriers on GaN are 2.3 eV for holes and 0.1 for electrons, against a measured 1.2 and 2.8 (Supardan and colleagues, 2019)."], "quench_ps": 13.8, "partly_crystallised": false, "strongest_bragg_peak_of_the_cations": 0.404, "barriers_ev": {"electrons": 1.233, "holes": -0.075}, "r2scan_gap_at_one_k_point_ev": 1.344, "largest_force_left_ev_angstrom": 0.115, "structure_from_learned_potential": {"lattice_angstrom": [[9.567, 5.524, 0.0], [-9.567, 5.524, 0.0], [0.0, 0.0, 52.616]], "sites_fractional": [["Ga", 0.0046, 0.4986, 0.5335], ["Ga", 0.1737, 0.8364, 0.5339], ["Ga", 0.0028, 0.0033, 0.5264], ["Ga", 0.1447, 0.3158, 0.5325], ["Ga", 0.3259, 0.6601, 0.5273], ["Ga", 0.3398, 0.1692, 0.5357], ["Ga", 0.4989, 0.5, 0.5382], ["Ga", 0.6669, 0.8365, 0.5355], ["Ga", 0.5048, 0.9995, 0.5271], ["Ga", 0.6744, 0.3362, 0.5367], ["Ga", 0.8372, 0.6768, 0.5345], ["Ga", 0.8566, 0.1661, 0.5323], ["N", 0.1659, 0.6692, 0.5196], ["N", 0.3402, 0.0046, 0.5209], ["N", 0.1755, 0.1679, 0.5201], ["N", 0.3245, 0.4896, 0.5236], ["N", 0.4962, 0.8274, 0.5206], ["N", 0.5052, 0.3364, 0.5233], ["N", 0.6624, 0.6671, 0.5227], ["N", 0.8317, 0.9933, 0.5191], ["N", 0.6788, 0.1648, 0.523], ["N", 0.8374, 0.5056, 0.5228], ["N", 0.0089, 0.8378, 0.5202], ["N", 0.9979, 0.3368, 0.5178], ["Ga", 0.1647, 0.6667, 0.4829], ["Ga", 0.3321, 0.0008, 0.4835], ["Ga", 0.1697, 0.1681, 0.483], ["Ga", 0.3332, 0.4967, 0.4842], ["Ga", 0.501, 0.8324, 0.4826], ["Ga", 0.5013, 0.3343, 0.4856], ["Ga", 0.6658, 0.6661, 0.4853], ["Ga", 0.8314, 0.9989, 0.4826], ["Ga", 0.6706, 0.1697, 0.484], ["Ga", 0.8337, 0.5008, 0.4851], ["Ga", 0.0004, 0.8317, 0.4832], ["Ga", 1.0, 0.3345, 0.4823], ["N", 0.0, 0.5, 0.4717], ["N", 0.1667, 0.8333, 0.4717], ["N", 0.0, 0.0, 0.4717], ["N", 0.1667, 0.3333, 0.4717], ["N", 0.3333, 0.6667, 0.4717], ["N", 0.3333, 0.1667, 0.4717], ["N", 0.5, 0.5, 0.4717], ["N", 0.6667, 0.8333, 0.4717], ["N", 0.5, 0.0, 0.4717], ["N", 0.6667, 0.3333, 0.4717], ["N", 0.8333, 0.6667, 0.4717], ["N", 0.8333, 0.1667, 0.4717], ["Ga", 0.0, 0.5, 0.4345], ["Ga", 0.1667, 0.8333, 0.4345], ["Ga", 0.0, 0.0, 0.4345], ["Ga", 0.1667, 0.3333, 0.4345], ["Ga", 0.3333, 0.6667, 0.4345], ["Ga", 0.3333, 0.1667, 0.4345], ["Ga", 0.5, 0.5, 0.4345], ["Ga", 0.6667, 0.8333, 0.4345], ["Ga", 0.5, 0.0, 0.4345], ["Ga", 0.6667, 0.3333, 0.4345], ["Ga", 0.8333, 0.6667, 0.4345], ["Ga", 0.8333, 0.1667, 0.4345], ["N", 0.1667, 0.6667, 0.4224], ["N", 0.3333, 1.0, 0.4224], ["N", 0.1667, 0.1667, 0.4224], ["N", 0.3333, 0.5, 0.4224], ["N", 0.5, 0.8333, 0.4224], ["N", 0.5, 0.3333, 0.4224], ["N", 0.6667, 0.6667, 0.4224], ["N", 0.8333, 1.0, 0.4224], ["N", 0.6667, 0.1667, 0.4224], ["N", 0.8333, 0.5, 0.4224], ["N", 0.0, 0.8333, 0.4224], ["N", 1.0, 0.3333, 0.4224], ["Ga", 0.1667, 0.6667, 0.3852], ["Ga", 0.3333, 1.0, 0.3852], ["Ga", 0.1667, 0.1667, 0.3852], ["Ga", 0.3333, 0.5, 0.3852], ["Ga", 0.5, 0.8333, 0.3852], ["Ga", 0.5, 0.3333, 0.3852], ["Ga", 0.6667, 0.6667, 0.3852], ["Ga", 0.8333, 1.0, 0.3852], ["Ga", 0.6667, 0.1667, 0.3852], ["Ga", 0.8333, 0.5, 0.3852], ["Ga", 0.0, 0.8333, 0.3852], ["Ga", 1.0, 0.3333, 0.3852], ["N", 0.0, 0.5, 0.373], ["N", 0.1667, 0.8333, 0.373], ["N", 0.0, 0.0, 0.373], ["N", 0.1667, 0.3333, 0.373], ["N", 0.3333, 0.6667, 0.373], ["N", 0.3333, 0.1667, 0.373], ["N", 0.5, 0.5, 0.373], ["N", 0.6667, 0.8333, 0.373], ["N", 0.5, 0.0, 0.373], ["N", 0.6667, 0.3333, 0.373], ["N", 0.8333, 0.6667, 0.373], ["N", 0.8333, 0.1667, 0.373], ["Ga", 0.0, 0.5, 0.3358], ["Ga", 0.1667, 0.8333, 0.3358], ["Ga", 0.0, 0.0, 0.3358], ["Ga", 0.1667, 0.3333, 0.3358], ["Ga", 0.3333, 0.6667, 0.3358], ["Ga", 0.3333, 0.1667, 0.3358], ["Ga", 0.5, 0.5, 0.3358], ["Ga", 0.6667, 0.8333, 0.3358], ["Ga", 0.5, 0.0, 0.3358], ["Ga", 0.6667, 0.3333, 0.3358], ["Ga", 0.8333, 0.6667, 0.3358], ["Ga", 0.8333, 0.1667, 0.3358], ["N", 0.1667, 0.6667, 0.3236], ["N", 0.3333, 1.0, 0.3236], ["N", 0.1667, 0.1667, 0.3236], ["N", 0.3333, 0.5, 0.3236], ["N", 0.5, 0.8333, 0.3236], ["N", 0.5, 0.3333, 0.3236], ["N", 0.6667, 0.6667, 0.3236], ["N", 0.8333, 1.0, 0.3236], ["N", 0.6667, 0.1667, 0.3236], ["N", 0.8333, 0.5, 0.3236], ["N", 0.0, 0.8333, 0.3236], ["N", 1.0, 0.3333, 0.3236], ["H", 0.3333, 1.0, 0.3043], ["H", 0.1667, 0.1667, 0.3043], ["H", 0.3333, 0.5, 0.3043], ["H", 0.5, 0.8333, 0.3043], ["H", 0.6667, 0.6667, 0.3043], ["H", 0.6667, 0.1667, 0.3043], ["H", 0.8333, 0.5, 0.3043], ["H", 0.0, 0.8333, 0.3043], ["H", 1.0, 0.3333, 0.3043], ["Ga", 0.9998, 0.4948, 0.9988], ["Ga", 0.1731, 0.832, 0.9977], ["Ga", 0.02, 0.0048, 0.9998], ["Ga", 0.171, 0.3408, 0.999], ["Ga", 0.3403, 0.6758, 0.0085], ["Ga", 0.3081, 0.1539, 0.0002], ["Ga", 0.5, 0.4982, 0.0061], ["Ga", 0.6559, 0.8179, 0.9974], ["Ga", 0.5071, 0.012, 0.9989], ["Ga", 0.6662, 0.3413, 0.9965], ["Ga", 0.8438, 0.677, 0.9993], ["Ga", 0.8372, 0.1608, 0.9982], ["N", 0.1663, 0.6633, 0.0126], ["N", 0.3343, 0.0006, 0.0115], ["N", 0.1636, 0.1785, 0.0149], ["N", 0.3378, 0.5061, 0.0136], ["N", 0.507, 0.8436, 0.0129], ["N", 0.489, 0.3238, 0.0104], ["N", 0.67, 0.6631, 0.0123], ["N", 0.8339, 0.9874, 0.0094], ["N", 0.6755, 0.1771, 0.0109], ["N", 0.8363, 0.5047, 0.011], ["N", 0.0112, 0.8363, 0.0126], ["N", 0.0009, 0.3318, 0.0116], ["Ga", 0.1634, 0.6662, 0.05], ["Ga", 0.3332, 0.9992, 0.0488], ["Ga", 0.1661, 0.1679, 0.0506], ["Ga", 0.3318, 0.4981, 0.0512], ["Ga", 0.5041, 0.8379, 0.0502], ["Ga", 0.4991, 0.3294, 0.0492], ["Ga", 0.6694, 0.6685, 0.0499], ["Ga", 0.8343, 0.9988, 0.0479], ["Ga", 0.6691, 0.1691, 0.0482], ["Ga", 0.8335, 0.5003, 0.0484], ["Ga", 0.0018, 0.8341, 0.0493], ["Ga", 0.9997, 0.3326, 0.0487], ["N", 0.0, 0.5, 0.0615], ["N", 0.1667, 0.8333, 0.0615], ["N", 0.0, 0.0, 0.0615], ["N", 0.1667, 0.3333, 0.0615], ["N", 0.3333, 0.6667, 0.0615], ["N", 0.3333, 0.1667, 0.0615], ["N", 0.5, 0.5, 0.0615], ["N", 0.6667, 0.8333, 0.0615], ["N", 0.5, 0.0, 0.0615], ["N", 0.6667, 0.3333, 0.0615], ["N", 0.8333, 0.6667, 0.0615], ["N", 0.8333, 0.1667, 0.0615], ["Ga", 0.0, 0.5, 0.0987], ["Ga", 0.1667, 0.8333, 0.0987], ["Ga", 0.0, 0.0, 0.0987], ["Ga", 0.1667, 0.3333, 0.0987], ["Ga", 0.3333, 0.6667, 0.0987], ["Ga", 0.3333, 0.1667, 0.0987], ["Ga", 0.5, 0.5, 0.0987], ["Ga", 0.6667, 0.8333, 0.0987], ["Ga", 0.5, 0.0, 0.0987], ["Ga", 0.6667, 0.3333, 0.0987], ["Ga", 0.8333, 0.6667, 0.0987], ["Ga", 0.8333, 0.1667, 0.0987], ["N", 0.1667, 0.6667, 0.1109], ["N", 0.3333, 1.0, 0.1109], ["N", 0.1667, 0.1667, 0.1109], ["N", 0.3333, 0.5, 0.1109], ["N", 0.5, 0.8333, 0.1109], ["N", 0.5, 0.3333, 0.1109], ["N", 0.6667, 0.6667, 0.1109], ["N", 0.8333, 1.0, 0.1109], ["N", 0.6667, 0.1667, 0.1109], ["N", 0.8333, 0.5, 0.1109], ["N", 0.0, 0.8333, 0.1109], ["N", 1.0, 0.3333, 0.1109], ["Ga", 0.1667, 0.6667, 0.1481], ["Ga", 0.3333, 1.0, 0.1481], ["Ga", 0.1667, 0.1667, 0.1481], ["Ga", 0.3333, 0.5, 0.1481], ["Ga", 0.5, 0.8333, 0.1481], ["Ga", 0.5, 0.3333, 0.1481], ["Ga", 0.6667, 0.6667, 0.1481], ["Ga", 0.8333, 1.0, 0.1481], ["Ga", 0.6667, 0.1667, 0.1481], ["Ga", 0.8333, 0.5, 0.1481], ["Ga", 0.0, 0.8333, 0.1481], ["Ga", 1.0, 0.3333, 0.1481], ["N", 0.0, 0.5, 0.1602], ["N", 0.1667, 0.8333, 0.1602], ["N", 0.0, 0.0, 0.1602], ["N", 0.1667, 0.3333, 0.1602], ["N", 0.3333, 0.6667, 0.1602], ["N", 0.3333, 0.1667, 0.1602], ["N", 0.5, 0.5, 0.1602], ["N", 0.6667, 0.8333, 0.1602], ["N", 0.5, 0.0, 0.1602], ["N", 0.6667, 0.3333, 0.1602], ["N", 0.8333, 0.6667, 0.1602], ["N", 0.8333, 0.1667, 0.1602], ["Ga", 0.0, 0.5, 0.1974], ["Ga", 0.1667, 0.8333, 0.1974], ["Ga", 0.0, 0.0, 0.1974], ["Ga", 0.1667, 0.3333, 0.1974], ["Ga", 0.3333, 0.6667, 0.1974], ["Ga", 0.3333, 0.1667, 0.1974], ["Ga", 0.5, 0.5, 0.1974], ["Ga", 0.6667, 0.8333, 0.1974], ["Ga", 0.5, 0.0, 0.1974], ["Ga", 0.6667, 0.3333, 0.1974], ["Ga", 0.8333, 0.6667, 0.1974], ["Ga", 0.8333, 0.1667, 0.1974], ["N", 0.1667, 0.6667, 0.2096], ["N", 0.3333, 1.0, 0.2096], ["N", 0.1667, 0.1667, 0.2096], ["N", 0.3333, 0.5, 0.2096], ["N", 0.5, 0.8333, 0.2096], ["N", 0.5, 0.3333, 0.2096], ["N", 0.6667, 0.6667, 0.2096], ["N", 0.8333, 1.0, 0.2096], ["N", 0.6667, 0.1667, 0.2096], ["N", 0.8333, 0.5, 0.2096], ["N", 0.0, 0.8333, 0.2096], ["N", 1.0, 0.3333, 0.2096], ["H", 0.3333, 1.0, 0.229], ["H", 0.1667, 0.1667, 0.229], ["H", 0.3333, 0.5, 0.229], ["H", 0.5, 0.8333, 0.229], ["H", 0.6667, 0.6667, 0.229], ["H", 0.6667, 0.1667, 0.229], ["H", 0.8333, 0.5, 0.229], ["H", 0.0, 0.8333, 0.229], ["H", 1.0, 0.3333, 0.229], ["Sr", 0.0757, 0.4469, 0.7601], ["Sr", 0.9042, 0.4105, 0.8263], ["Sr", 0.8142, 0.3153, 0.9415], ["O", 0.8395, 0.7032, 0.7538], ["Sr", 0.7654, 0.1393, 0.7689], ["O", 0.8522, 0.1463, 0.9638], ["Sr", 0.6474, 0.6753, 0.7242], ["Sr", 0.6043, 0.9394, 0.7016], ["O", 0.3173, 0.1476, 0.57], ["O", 0.8318, 0.0798, 0.6815], ["O", 0.29, 0.551, 0.903], ["O", 0.8689, 0.738, 0.567], ["Mg", 0.4118, 0.4561, 0.8018], ["O", 0.6646, 0.3885, 0.9631], ["Sr", 0.8459, 0.6231, 0.8754], ["O", 0.1639, 0.2268, 0.6175], ["O", 0.2979, 0.5043, 0.7795], ["Sr", 0.7619, 0.4945, 0.7802], ["Sr", 0.5776, 0.9937, 0.8237], ["O", 0.452, 0.2652, 0.6444], ["O", 0.4627, 0.9568, 0.9085], ["O", 0.4875, 0.3641, 0.7765], ["Sr", 0.0837, 0.1679, 0.8199], ["Sr", 0.3238, 0.0057, 0.9419], ["O", 0.7855, 0.2137, 0.6281], ["O", 0.4524, 0.6132, 0.8262], ["Sr", 0.9097, 0.0131, 0.8829], ["Sr", 0.5705, 0.1268, 0.6524], ["O", 0.0032, 0.1862, 0.5571], ["O", 0.1793, 0.9424, 0.6187], ["O", 0.8005, 0.5894, 0.6248], ["Sr", 0.2657, 0.5917, 0.9467], ["Sr", 0.1854, 0.4262, 0.5944], ["O", 0.7664, 0.8285, 0.9161], ["O", 0.1372, 0.0582, 0.6699], ["O", 0.8451, 0.4525, 0.6806], ["Sr", 0.5448, 0.2858, 0.7305], ["Sr", 0.2429, 0.6299, 0.8195], ["O", 0.3428, 0.2975, 0.8267], ["O", 0.1361, 0.3814, 0.715], ["O", 0.1964, 0.8337, 0.5676], ["Mg", 0.9407, 0.834, 0.9271], ["O", 0.9621, 0.9323, 0.8441], ["O", 0.1374, 0.5735, 0.6207], ["O", 0.4643, 0.7304, 0.7267], ["O", 0.0433, 0.5979, 0.7914], ["O", 0.1579, 0.7538, 0.7215], ["Sr", 0.6631, 0.5901, 0.9416], ["Sr", 0.6982, 0.7272, 0.5948], ["O", 0.2801, 0.1495, 0.7246], ["Sr", 0.999, 0.644, 0.589], ["O", 0.3701, 0.8744, 0.7936], ["O", 0.1426, 0.0052, 0.7889], ["Sr", 0.7016, 0.7635, 0.8321], ["Sr", 0.6944, 0.1125, 0.5886], ["Sr", 0.9568, 0.8208, 0.6471], ["O", 0.0087, 0.4965, 0.9635], ["Sr", 0.2846, 0.2995, 0.6913], ["Sr", 0.4782, 0.7535, 0.7719], ["Sr", 0.0485, 0.4555, 0.884], ["O", 0.6756, 0.9366, 0.8623], ["Sr", 0.313, 0.8058, 0.6297], ["Mg", 0.9957, 0.6568, 0.9524], ["O", 0.3894, 0.8536, 0.6714], ["Sr", 0.2907, 0.9771, 0.6972], ["O", 0.7908, 0.587, 0.8248], ["Sr", 0.952, 0.9912, 0.7041], ["Sr", 0.8669, 0.2809, 0.7046], ["O", 0.5167, 0.0258, 0.9649], ["Sr", 0.2744, 0.9253, 0.8772], ["Sr", 0.592, 0.3616, 0.8448], ["O", 0.8729, 0.7275, 0.9652], ["Sr", 0.9353, 0.127, 0.6416], ["Sr", 0.6579, 0.4933, 0.6663], ["O", 0.4851, 0.5073, 0.5727], ["O", 0.1199, 0.7028, 0.8553], ["O", 0.1679, 0.0614, 0.9729], ["O", 0.6789, 0.3129, 0.5704], ["O", 0.7799, 0.9733, 0.7362], ["O", 0.7973, 0.384, 0.8687], ["Sr", 0.2681, 0.6393, 0.7015], ["O", 0.0576, 0.491, 0.5654], ["O", 0.4629, 0.0943, 0.8511], ["Sr", 0.0659, 0.1779, 0.9403], ["O", 0.8994, 0.2123, 0.9076], ["Sr", 0.5416, 0.7408, 0.8904], ["O", 0.5598, 0.128, 0.702], ["O", 0.8675, 0.921, 0.6187], ["O", 0.8184, 0.3675, 0.7451], ["O", 0.525, 0.4508, 0.7043], ["Sr", 0.8921, 0.9301, 0.7715], ["Sr", 0.1674, 0.8221, 0.7654], ["O", 0.475, 0.0209, 0.6076], ["O", 0.6882, 0.2366, 0.8058], ["Sr", 0.9077, 0.4501, 0.6383], ["Sr", 0.0323, 0.789, 0.8216], ["O", 0.2165, 0.3764, 0.9655], ["O", 0.1838, 0.7929, 0.9638], ["O", 0.697, 0.9075, 0.7956], ["O", 0.5953, 0.5605, 0.8744], ["O", 0.101, 0.0006, 0.9129], ["Sr", 0.9119, 0.6171, 0.716], ["Mg", 0.3112, 0.9913, 0.5892], ["Sr", 0.0535, 0.028, 0.5883], ["Sr", 0.6585, 0.1294, 0.8816], ["Sr", 0.343, 0.443, 0.8616], ["Sr", 0.3921, 0.1335, 0.8031], ["O", 0.1014, 0.3835, 0.8443], ["O", 0.8257, 0.7446, 0.6892], ["Sr", 0.6528, 0.9531, 0.9413], ["Sr", 0.5122, 0.3298, 0.5972], ["Mg", 0.2463, 0.1307, 0.6377], ["O", 0.666, 0.8948, 0.5674], ["Sr", 0.2374, 0.2715, 0.7575], ["O", 0.0036, 0.2116, 0.7782], ["O", 0.9193, 0.6461, 0.919], ["O", 0.57, 0.7359, 0.9662]]}, "structure_after_r2scan": {"lattice_angstrom": [[9.567, 5.524, 0.0], [-9.567, 5.524, 0.0], [0.0, 0.0, 52.616]], "sites_fractional": [["Ga", 0.0017, 0.4977, 0.5339], ["Ga", 0.1701, 0.8367, 0.5351], ["Ga", 0.0017, 0.0108, 0.5293], ["Ga", 0.1461, 0.3158, 0.5323], ["Ga", 0.3246, 0.661, 0.5279], ["Ga", 0.336, 0.1685, 0.5362], ["Ga", 0.4979, 0.5, 0.538], ["Ga", 0.6657, 0.8374, 0.5352], ["Ga", 0.5034, 0.9995, 0.5279], ["Ga", 0.6707, 0.3343, 0.537], ["Ga", 0.8351, 0.6792, 0.535], ["Ga", 0.8511, 0.1637, 0.5322], ["N", 0.1638, 0.6693, 0.5203], ["N", 0.3379, 0.0035, 0.5215], ["N", 0.1757, 0.1689, 0.5197], ["N", 0.3239, 0.4911, 0.5233], ["N", 0.4945, 0.8276, 0.5205], ["N", 0.5028, 0.3353, 0.5233], ["N", 0.6609, 0.6675, 0.5225], ["N", 0.8292, 0.9929, 0.5188], ["N", 0.6763, 0.1653, 0.5226], ["N", 0.8349, 0.5058, 0.5232], ["N", 0.0069, 0.8423, 0.5212], ["N", 0.9969, 0.3357, 0.5184], ["Ga", 0.1644, 0.667, 0.4835], ["Ga", 0.3319, 0.0008, 0.4841], ["Ga", 0.169, 0.1673, 0.4832], ["Ga", 0.333, 0.4967, 0.4845], ["Ga", 0.5009, 0.8326, 0.4829], ["Ga", 0.5005, 0.3339, 0.4858], ["Ga", 0.6658, 0.6663, 0.4854], ["Ga", 0.8321, 0.9988, 0.4828], ["Ga", 0.6701, 0.1693, 0.4843], ["Ga", 0.8332, 0.501, 0.4855], ["Ga", 0.0005, 0.8335, 0.4842], ["Ga", 0.9998, 0.3344, 0.4827], ["N", 0.0, 0.5, 0.4717], ["N", 0.1667, 0.8333, 0.4717], ["N", 0.0, 0.0, 0.4717], ["N", 0.1667, 0.3333, 0.4717], ["N", 0.3333, 0.6667, 0.4717], ["N", 0.3333, 0.1667, 0.4717], ["N", 0.5, 0.5, 0.4717], ["N", 0.6667, 0.8333, 0.4717], ["N", 0.5, 0.0, 0.4717], ["N", 0.6667, 0.3333, 0.4717], ["N", 0.8333, 0.6667, 0.4717], ["N", 0.8333, 0.1667, 0.4717], ["Ga", 0.0, 0.5, 0.4345], ["Ga", 0.1667, 0.8333, 0.4345], ["Ga", 0.0, 0.0, 0.4345], ["Ga", 0.1667, 0.3333, 0.4345], ["Ga", 0.3333, 0.6667, 0.4345], ["Ga", 0.3333, 0.1667, 0.4345], ["Ga", 0.5, 0.5, 0.4345], ["Ga", 0.6667, 0.8333, 0.4345], ["Ga", 0.5, 0.0, 0.4345], ["Ga", 0.6667, 0.3333, 0.4345], ["Ga", 0.8333, 0.6667, 0.4345], ["Ga", 0.8333, 0.1667, 0.4345], ["N", 0.1667, 0.6667, 0.4224], ["N", 0.3333, 1.0, 0.4224], ["N", 0.1667, 0.1667, 0.4224], ["N", 0.3333, 0.5, 0.4224], ["N", 0.5, 0.8333, 0.4224], ["N", 0.5, 0.3333, 0.4224], ["N", 0.6667, 0.6667, 0.4224], ["N", 0.8333, 1.0, 0.4224], ["N", 0.6667, 0.1667, 0.4224], ["N", 0.8333, 0.5, 0.4224], ["N", 0.0, 0.8333, 0.4224], ["N", 1.0, 0.3333, 0.4224], ["Ga", 0.1667, 0.6667, 0.3852], ["Ga", 0.3333, 1.0, 0.3852], ["Ga", 0.1667, 0.1667, 0.3852], ["Ga", 0.3333, 0.5, 0.3852], ["Ga", 0.5, 0.8333, 0.3852], ["Ga", 0.5, 0.3333, 0.3852], ["Ga", 0.6667, 0.6667, 0.3852], ["Ga", 0.8333, 1.0, 0.3852], ["Ga", 0.6667, 0.1667, 0.3852], ["Ga", 0.8333, 0.5, 0.3852], ["Ga", 0.0, 0.8333, 0.3852], ["Ga", 1.0, 0.3333, 0.3852], ["N", 0.0, 0.5, 0.373], ["N", 0.1667, 0.8333, 0.373], ["N", 0.0, 0.0, 0.373], ["N", 0.1667, 0.3333, 0.373], ["N", 0.3333, 0.6667, 0.373], ["N", 0.3333, 0.1667, 0.373], ["N", 0.5, 0.5, 0.373], ["N", 0.6667, 0.8333, 0.373], ["N", 0.5, 0.0, 0.373], ["N", 0.6667, 0.3333, 0.373], ["N", 0.8333, 0.6667, 0.373], ["N", 0.8333, 0.1667, 0.373], ["Ga", 0.0, 0.5, 0.3358], ["Ga", 0.1667, 0.8333, 0.3358], ["Ga", 0.0, 0.0, 0.3358], ["Ga", 0.1667, 0.3333, 0.3358], ["Ga", 0.3333, 0.6667, 0.3358], ["Ga", 0.3333, 0.1667, 0.3358], ["Ga", 0.5, 0.5, 0.3358], ["Ga", 0.6667, 0.8333, 0.3358], ["Ga", 0.5, 0.0, 0.3358], ["Ga", 0.6667, 0.3333, 0.3358], ["Ga", 0.8333, 0.6667, 0.3358], ["Ga", 0.8333, 0.1667, 0.3358], ["N", 0.1667, 0.6667, 0.3236], ["N", 0.3333, 1.0, 0.3236], ["N", 0.1667, 0.1667, 0.3236], ["N", 0.3333, 0.5, 0.3236], ["N", 0.5, 0.8333, 0.3236], ["N", 0.5, 0.3333, 0.3236], ["N", 0.6667, 0.6667, 0.3236], ["N", 0.8333, 1.0, 0.3236], ["N", 0.6667, 0.1667, 0.3236], ["N", 0.8333, 0.5, 0.3236], ["N", 0.0, 0.8333, 0.3236], ["N", 1.0, 0.3333, 0.3236], ["H", 0.3333, 1.0, 0.3043], ["H", 0.1667, 0.1667, 0.3043], ["H", 0.3333, 0.5, 0.3043], ["H", 0.5, 0.8333, 0.3043], ["H", 0.6667, 0.6667, 0.3043], ["H", 0.6667, 0.1667, 0.3043], ["H", 0.8333, 0.5, 0.3043], ["H", 0.0, 0.8333, 0.3043], ["H", 1.0, 0.3333, 0.3043], ["Ga", 0.9954, 0.4912, 0.9989], ["Ga", 0.169, 0.8275, 0.9979], ["Ga", 0.0186, 0.0037, 0.9999], ["Ga", 0.1698, 0.3397, 0.9991], ["Ga", 0.3412, 0.6752, 0.007], ["Ga", 0.3074, 0.1534, 1.0], ["Ga", 0.4992, 0.4992, 0.0046], ["Ga", 0.6546, 0.8161, 0.9979], ["Ga", 0.5081, 0.0141, 0.9978], ["Ga", 0.6622, 0.3426, 0.9972], ["Ga", 0.8394, 0.6747, 0.9984], ["Ga", 0.8373, 0.1573, 0.999], ["N", 0.1655, 0.6601, 0.0123], ["N", 0.3332, 0.9986, 0.011], ["N", 0.1625, 0.1769, 0.0149], ["N", 0.337, 0.5054, 0.0135], ["N", 0.506, 0.8449, 0.0125], ["N", 0.4864, 0.3241, 0.011], ["N", 0.669, 0.6619, 0.0126], ["N", 0.8329, 0.9844, 0.0103], ["N", 0.6754, 0.1776, 0.0108], ["N", 0.8343, 0.5044, 0.0112], ["N", 0.0081, 0.8338, 0.0122], ["N", 0.9996, 0.3299, 0.0119], ["Ga", 0.1639, 0.6657, 0.0496], ["Ga", 0.3334, 0.9992, 0.0484], ["Ga", 0.1659, 0.1679, 0.0505], ["Ga", 0.3321, 0.4984, 0.0507], ["Ga", 0.5035, 0.838, 0.0498], ["Ga", 0.4984, 0.3301, 0.0491], ["Ga", 0.669, 0.6678, 0.0497], ["Ga", 0.834, 0.9979, 0.0481], ["Ga", 0.6688, 0.1691, 0.048], ["Ga", 0.8333, 0.5007, 0.0483], ["Ga", 0.0011, 0.8335, 0.0489], ["Ga", 0.9997, 0.3326, 0.0487], ["N", 0.0, 0.5, 0.0615], ["N", 0.1667, 0.8333, 0.0615], ["N", 0.0, 0.0, 0.0615], ["N", 0.1667, 0.3333, 0.0615], ["N", 0.3333, 0.6667, 0.0615], ["N", 0.3333, 0.1667, 0.0615], ["N", 0.5, 0.5, 0.0615], ["N", 0.6667, 0.8333, 0.0615], ["N", 0.5, 0.0, 0.0615], ["N", 0.6667, 0.3333, 0.0615], ["N", 0.8333, 0.6667, 0.0615], ["N", 0.8333, 0.1667, 0.0615], ["Ga", 0.0, 0.5, 0.0987], ["Ga", 0.1667, 0.8333, 0.0987], ["Ga", 0.0, 0.0, 0.0987], ["Ga", 0.1667, 0.3333, 0.0987], ["Ga", 0.3333, 0.6667, 0.0987], ["Ga", 0.3333, 0.1667, 0.0987], ["Ga", 0.5, 0.5, 0.0987], ["Ga", 0.6667, 0.8333, 0.0987], ["Ga", 0.5, 0.0, 0.0987], ["Ga", 0.6667, 0.3333, 0.0987], ["Ga", 0.8333, 0.6667, 0.0987], ["Ga", 0.8333, 0.1667, 0.0987], ["N", 0.1667, 0.6667, 0.1109], ["N", 0.3333, 1.0, 0.1109], ["N", 0.1667, 0.1667, 0.1109], ["N", 0.3333, 0.5, 0.1109], ["N", 0.5, 0.8333, 0.1109], ["N", 0.5, 0.3333, 0.1109], ["N", 0.6667, 0.6667, 0.1109], ["N", 0.8333, 1.0, 0.1109], ["N", 0.6667, 0.1667, 0.1109], ["N", 0.8333, 0.5, 0.1109], ["N", 0.0, 0.8333, 0.1109], ["N", 1.0, 0.3333, 0.1109], ["Ga", 0.1667, 0.6667, 0.1481], ["Ga", 0.3333, 1.0, 0.1481], ["Ga", 0.1667, 0.1667, 0.1481], ["Ga", 0.3333, 0.5, 0.1481], ["Ga", 0.5, 0.8333, 0.1481], ["Ga", 0.5, 0.3333, 0.1481], ["Ga", 0.6667, 0.6667, 0.1481], ["Ga", 0.8333, 1.0, 0.1481], ["Ga", 0.6667, 0.1667, 0.1481], ["Ga", 0.8333, 0.5, 0.1481], ["Ga", 0.0, 0.8333, 0.1481], ["Ga", 1.0, 0.3333, 0.1481], ["N", 0.0, 0.5, 0.1602], ["N", 0.1667, 0.8333, 0.1602], ["N", 0.0, 0.0, 0.1602], ["N", 0.1667, 0.3333, 0.1602], ["N", 0.3333, 0.6667, 0.1602], ["N", 0.3333, 0.1667, 0.1602], ["N", 0.5, 0.5, 0.1602], ["N", 0.6667, 0.8333, 0.1602], ["N", 0.5, 0.0, 0.1602], ["N", 0.6667, 0.3333, 0.1602], ["N", 0.8333, 0.6667, 0.1602], ["N", 0.8333, 0.1667, 0.1602], ["Ga", 0.0, 0.5, 0.1974], ["Ga", 0.1667, 0.8333, 0.1974], ["Ga", 0.0, 0.0, 0.1974], ["Ga", 0.1667, 0.3333, 0.1974], ["Ga", 0.3333, 0.6667, 0.1974], ["Ga", 0.3333, 0.1667, 0.1974], ["Ga", 0.5, 0.5, 0.1974], ["Ga", 0.6667, 0.8333, 0.1974], ["Ga", 0.5, 0.0, 0.1974], ["Ga", 0.6667, 0.3333, 0.1974], ["Ga", 0.8333, 0.6667, 0.1974], ["Ga", 0.8333, 0.1667, 0.1974], ["N", 0.1667, 0.6667, 0.2096], ["N", 0.3333, 1.0, 0.2096], ["N", 0.1667, 0.1667, 0.2096], ["N", 0.3333, 0.5, 0.2096], ["N", 0.5, 0.8333, 0.2096], ["N", 0.5, 0.3333, 0.2096], ["N", 0.6667, 0.6667, 0.2096], ["N", 0.8333, 1.0, 0.2096], ["N", 0.6667, 0.1667, 0.2096], ["N", 0.8333, 0.5, 0.2096], ["N", 0.0, 0.8333, 0.2096], ["N", 1.0, 0.3333, 0.2096], ["H", 0.3333, 1.0, 0.229], ["H", 0.1667, 0.1667, 0.229], ["H", 0.3333, 0.5, 0.229], ["H", 0.5, 0.8333, 0.229], ["H", 0.6667, 0.6667, 0.229], ["H", 0.6667, 0.1667, 0.229], ["H", 0.8333, 0.5, 0.229], ["H", 0.0, 0.8333, 0.229], ["H", 1.0, 0.3333, 0.229], ["Sr", 0.0243, 0.4171, 0.7637], ["Sr", 0.8425, 0.3795, 0.8304], ["Sr", 0.7793, 0.2814, 0.9449], ["O", 0.7747, 0.6751, 0.7568], ["Sr", 0.7096, 0.1158, 0.772], ["O", 0.8512, 0.1303, 0.9652], ["Sr", 0.6028, 0.673, 0.7257], ["Sr", 0.5507, 0.9313, 0.7048], ["O", 0.3058, 0.1473, 0.5703], ["O", 0.7733, 0.0716, 0.6829], ["O", 0.2306, 0.5211, 0.9041], ["O", 0.8583, 0.7361, 0.5677], ["Mg", 0.3603, 0.4321, 0.8086], ["O", 0.6506, 0.3877, 0.9642], ["Sr", 0.7931, 0.6062, 0.8782], ["O", 0.1306, 0.2265, 0.6197], ["O", 0.2465, 0.4799, 0.7862], ["Sr", 0.7055, 0.4688, 0.784], ["Sr", 0.5198, 0.9631, 0.8267], ["O", 0.43, 0.2651, 0.6438], ["O", 0.4178, 0.8987, 0.9104], ["O", 0.4359, 0.3406, 0.7834], ["Sr", 0.0253, 0.1394, 0.8238], ["Sr", 0.3114, 0.9912, 0.9421], ["O", 0.7622, 0.2211, 0.6297], ["O", 0.3993, 0.5843, 0.8368], ["Sr", 0.8612, 0.9914, 0.884], ["Sr", 0.5462, 0.1286, 0.6551], ["O", 0.001, 0.1711, 0.5556], ["O", 0.1556, 0.9484, 0.6205], ["O", 0.7755, 0.5928, 0.6258], ["Sr", 0.2415, 0.5858, 0.9463], ["Sr", 0.1638, 0.4292, 0.598], ["O", 0.7499, 0.8055, 0.9159], ["O", 0.1013, 0.0693, 0.672], ["O", 0.7944, 0.4447, 0.683], ["Sr", 0.501, 0.2825, 0.7332], ["Sr", 0.1871, 0.5958, 0.8233], ["O", 0.2821, 0.2667, 0.8318], ["O", 0.0743, 0.3817, 0.7165], ["O", 0.1866, 0.8302, 0.5689], ["Mg", 0.9279, 0.8216, 0.9273], ["O", 0.9065, 0.8997, 0.8463], ["O", 0.1093, 0.5744, 0.6232], ["O", 0.4102, 0.7169, 0.7294], ["O", 0.9862, 0.5695, 0.7951], ["O", 0.1091, 0.7565, 0.7244], ["Sr", 0.6337, 0.5756, 0.9392], ["Sr", 0.6835, 0.7224, 0.5954], ["O", 0.2367, 0.1507, 0.7287], ["Sr", 0.9836, 0.6393, 0.5899], ["O", 0.3144, 0.8421, 0.7975], ["O", 0.0956, 0.9869, 0.7914], ["Sr", 0.6545, 0.7446, 0.8334], ["Sr", 0.6718, 0.1005, 0.5915], ["Sr", 0.923, 0.8209, 0.6493], ["O", 0.9895, 0.4816, 0.9637], ["Sr", 0.2339, 0.3045, 0.6981], ["Sr", 0.421, 0.7247, 0.7742], ["Sr", 0.9969, 0.4553, 0.8867], ["O", 0.6309, 0.9136, 0.8639], ["Sr", 0.2774, 0.8092, 0.6333], ["Mg", 0.9809, 0.6431, 0.9517], ["O", 0.3406, 0.8486, 0.6753], ["Sr", 0.2468, 0.9803, 0.7002], ["O", 0.7328, 0.5585, 0.83], ["Sr", 0.9015, 0.9885, 0.7054], ["Sr", 0.8131, 0.2731, 0.7076], ["O", 0.5258, 0.0392, 0.9637], ["Sr", 0.2105, 0.8848, 0.8814], ["Sr", 0.5337, 0.3389, 0.8526], ["O", 0.8605, 0.717, 0.9641], ["Sr", 0.9049, 0.1285, 0.6449], ["Sr", 0.6132, 0.4879, 0.6677], ["O", 0.4845, 0.5077, 0.5723], ["O", 0.0621, 0.6679, 0.8577], ["O", 0.1675, 0.0606, 0.973], ["O", 0.6654, 0.3008, 0.5704], ["O", 0.7305, 0.9529, 0.7381], ["O", 0.7421, 0.3594, 0.8733], ["Sr", 0.2128, 0.6365, 0.7045], ["O", 0.0458, 0.4867, 0.5663], ["O", 0.405, 0.0629, 0.856], ["Sr", 0.0612, 0.1713, 0.9406], ["O", 0.8247, 0.158, 0.9109], ["Sr", 0.473, 0.7097, 0.8882], ["O", 0.5119, 0.1237, 0.7046], ["O", 0.838, 0.9243, 0.6204], ["O", 0.762, 0.3422, 0.7493], ["O", 0.483, 0.4473, 0.706], ["Sr", 0.8392, 0.9077, 0.7735], ["Sr", 0.1207, 0.8015, 0.7692], ["O", 0.4517, 0.0146, 0.61], ["O", 0.6305, 0.2022, 0.8098], ["Sr", 0.8787, 0.4546, 0.6417], ["Sr", 0.9787, 0.7562, 0.8242], ["O", 0.2108, 0.3728, 0.9656], ["O", 0.1722, 0.7799, 0.9643], ["O", 0.6387, 0.8759, 0.7978], ["O", 0.5376, 0.5139, 0.8857], ["O", 0.0907, 0.9902, 0.9146], ["Sr", 0.8635, 0.6115, 0.7187], ["Mg", 0.2909, 0.991, 0.5909], ["Sr", 0.0295, 0.0294, 0.5914], ["Sr", 0.606, 0.0993, 0.8844], ["Sr", 0.2736, 0.3986, 0.8681], ["Sr", 0.3462, 0.1114, 0.8092], ["O", 0.04, 0.3504, 0.849], ["O", 0.788, 0.744, 0.6911], ["Sr", 0.6475, 0.9375, 0.94], ["Sr", 0.5045, 0.3275, 0.5979], ["Mg", 0.221, 0.1397, 0.6404], ["O", 0.6641, 0.8989, 0.5668], ["Sr", 0.1877, 0.2268, 0.7669], ["O", 0.9475, 0.1828, 0.782], ["O", 0.9311, 0.648, 0.9169], ["O", 0.5593, 0.7236, 0.968]]}, "definitions": "The barrier for holes is the channel's valence edge less the insulator's, and that for electrons is the insulator's conduction edge less the channel's. By our own rule, the glass's valence edge passes over one filled level for every 20 anions, which in oxides usually puts it 0.2 to 0.7 eV under the highest, and with nitrogen can put it further. Its conduction edge passes over up to as many empty levels that are spread over fewer than ten atoms.", "run_times": ["r²SCAN and HSE06 on the channel's crystal (4 atoms): 11 s on 16 vCPUs (Intel Xeon).", "melt, quench and vibrations of the glass with PET-MAD, 6 runs (102 atoms): 894 to 1,882 s each on 4 vCPUs (AMD EPYC, Intel Xeon).", "r²SCAN relaxation of the glass in the DFT code, 6 runs (102 atoms): 158 to 782 s each on 16 vCPUs (Intel Xeon).", "levels of the glass in the DFT code, once with HSE06 and twice with dielectric-dependent PBE0, 6 runs (102 atoms): 407 to 656 s each on 16 vCPUs (Intel Xeon).", "melt and quench of the insulator on the channel with PET-MAD, 10 runs (285 atoms): 1,253 to 2,667 s each on 16 vCPUs (AMD EPYC).", "r²SCAN relaxation of the stack in the DFT code, 10 runs (375 atoms): 675 to 1,711 s each on 16 vCPUs (Intel Xeon)."]}